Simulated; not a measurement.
{"formula": "AgGaS2", "space_group": "I-42d", "property": "relaxed structure and ground state", "method": {"name": "HSEsol", "program": "dft", "in_general": "The crystal is relaxed with density functional theory in a plane-wave PAW code, using HSEsol, a hybrid of PBEsol with a quarter of exact exchange at short range, with spin. DFT starts from a learned potential's guess (PET-MAD or PET-OMat) where that lies near the starting structure, and from the starting structure too where the guess goes far. A few collinear magnetic orders are tried wherever a moment survives, and the relaxation keeps the starting symmetry unless such an order lowers it. All this is at 0 K, for perfectly ordered crystals, without zero-point energy, spin–orbit coupling, a Hubbard U or long-range dispersion forces. Here r²SCAN relaxes each crystal first and searches its magnetic orders. HSEsol then relaxes it again on a coarser k-mesh, and its energy is corrected to the usual mesh by the change that r²SCAN shows between the two. In HSE06, where we tested it, that leaves an error of about 2 meV per atom in an insulator, and up to 20 in a metal. Where both functionals give a crystal no moments and a gap of over 0.15 eV, and r²SCAN shows that the coarser mesh displaces its structure, that is corrected in the same way.", "caveats": ["HSEsol keeps HSE06's screening length, which HSE06's authors chose partly by its agreement with 13 solids' measured band gaps, and this crystal may have been among them."]}, "structure": {"cell": {"a": 5.68, "c": 10.394}, "sites": [["Ag", "4a", 0, 0, 0], ["Ga", "4b", 0, 0, 0.5], ["S", "8d", 0.2873, 0.25, 0.125]], "relaxed_in": "HSEsol", "starting_structure": "a measured one from the Crystallography Open Database", "before_relaxation": {"space_group": "I-42d", "cell": {"a": 5.743, "c": 10.26}, "sites": [["Ag", "4a", 0, 0, 0], ["Ga", "4b", 0, 0, 0.5], ["S", "8d", 0.28, 0.25, 0.125]]}}, "values": {"volume_Å3_per_atom": 20.96, "density_g_per_cm3": 4.79, "formation_energy_eV_per_atom": -0.643, "band_gap_eV": 2.18, "least_direct_gap_eV": 2.18, "magnetic_order": "none"}, "measured": ["Measured at an unlisted temperature: a = 5.743 Å and c = 10.260 Å (Hahn et al., Zeitschrift für anorganische und allgemeine Chemie, 1953; COD 1509348). The relaxed volume is 0.9% smaller. In the measured cell, the relaxed fractional coordinates put every atom within 0.05 Å of its measured place."], "notes_on_the_results": {"notes": ["Relaxed AgGaS₂: space group I-42d, 8 atoms in the primitive cell, 20.96 Å³ per atom, 4.79 g/cm³", "Neighbours: Ag has 4 S at 2.52 Å [AgS₄ tetrahedron, angles 105 to 118°]. Ga has 4 S at 2.27 Å [GaS₄ tetrahedron]. S has 2 Ga at 2.27 Å (116° apart) and 2 Ag at 2.52 Å. The shortest Ag–Ag distance is 3.85 Å, Ag–Ga 3.85 Å and Ga–Ga 3.85 Å.", "Formation energy: −0.643 eV per atom, from fcc Ag (space group Fm-3m), α-Ga (space group Cmce) and orthorhombic S₈ (space group Fddd).", "Magnetism: no moments.", "r²SCAN had relaxed the crystal to 21.52 Å³ per atom.", "Band gap (HSEsol): 2.18 eV, direct, at Γ. On this structure r²SCAN's gap is 1.63 eV, and direct."]}, "run_times": {"this_calculation": ["r²SCAN single point, 4 runs (8 atoms): from 9 s (32 k-points) to 21 s (245 k-points) on 4 vCPUs, summing to 53 s.", "r²SCAN relaxation (8 atoms, 75 k-points, 4 steps): 13 s on 4 vCPUs (Intel Xeon 6975P-C).", "HSEsol relaxation (8 atoms, 32 k-points, 6 steps): 2.7 min on 16 vCPUs (Intel Xeon).", "r²SCAN single point with band energies, 2 runs (8 atoms, 75 k-points): 13 s (bands at 3 k-points) and 50 s (bands at 50 k-points) on 4 vCPUs (Intel Xeon).", "HSEsol single point with band energies (8 atoms, 75 k-points, bands at 1 k-point): 64 s on 16 vCPUs (Intel Xeon).", "Together these used 68 vCPU-minutes."]}}